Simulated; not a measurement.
{"formula": "PtV2Se7", "space_group": "C2/m", "property": "magnetic ground state among collinear orders", "method": {"name": "r²SCAN+rVV10", "program": "dft", "known_error": "On metals of V to Ni other than oxides and halides in our tests, it told rightly whether a magnet has a net moment or is an antiferromagnet in 82 of 96, made strong magnets' net moments 14% too large on average, and gave moments to 13 of 22 that have no magnetic order. Its competing phases and elements may have used any of our builds. Put on one zero, their energies agreed within 0.13 meV per atom in nine of ten, but about one magnetic run in fifty ended in another state."}, "notes": ["The moments are spins alone, and a site's is that within a sphere whose radius is about 0.4 of its atom's shortest bond.", "A label such as V1 counts that element's sites, in the structure's order.", "The values with spin–orbit coupling rest on a further run, with no atom moved and the spins started along c. All the others leave it out.", "Plain r²SCAN's moments in the antiferromagnetic metals that we tested were about right where the measured ones are large, but 1 to 2 μB too high where those are about 2 μB or less. Plain r²SCAN also gives moments, small or large, to many metals that have no magnetic order.", "Without a U, r²SCAN+rVV10 can turn an insulating sulfide or selenide with moments into a metal, as r²SCAN did GaV₄S₈ in our tests, though most such metals had no gap in HSE06 either."], "caution": "Some of these results are doubtful; see the notes after them.", "structure": {"cell": {"a": 13.835, "b": 3.424, "c": 18.551, "beta": 109.31}, "sites": [["Pt", "4i", 0.1922, 0, 0.2099], ["V", "4i", 0.2665, 0, 0.9079], ["V", "4i", 0.3478, 0, 0.6015], ["Se", "4i", 0.0296, 0, 0.4201], ["Se", "4i", 0.0687, 0, 0.2967], ["Se", "4i", 0.1479, 0, 0.9897], ["Se", "4i", 0.2309, 0, 0.6909], ["Se", "4i", 0.2949, 0, 0.4494], ["Se", "4i", 0.3501, 0, 0.1688], ["Se", "4i", 0.4206, 0, 0.8766]], "relaxed_in": "r²SCAN+rVV10", "starting_structure": "a calculated one from the Open Quantum Materials Database"}, "values": {"magnetic_order": "antiferromagnetic", "kind_of_order_is_decided_in_this_method": true, "net_moment_μB_per_formula_unit": 0.0, "site_moments_μB": {"V1": [0.72, -0.72, 0.52, -0.52], "Se3": [0.06, -0.06, 0.01, -0.01], "Se6": [0.05, -0.05, 0.0], "Se7": [0.04, -0.04]}, "with_spin_orbit": {"sizes_of_spin_moments_μB": {"V": {"from": 0.0, "to": 0.72}}}, "without_it_on_the_same_k_points": {"sizes_of_spin_moments_μB": {"V": {"from": 0.0, "to": 0.72}}}, "list_of_orders": [{"order": "spins opposed in none of the V1–V1 pairs at 3.43 Å, all at 6.19 Å and none at 14.47 Å", "energy_meV_per_magnetic_atom": -1.0}, {"order": "spins opposed in none of the V1–V1 pairs at 3.43 Å, none at 6.19 Å and all at 14.47 Å", "energy_meV_per_magnetic_atom": -0.6}, {"order": "spins opposed in none of the V1–V1 pairs at 3.43 Å, all at 6.19 Å and all at 14.47 Å", "energy_meV_per_magnetic_atom": -0.3}, {"order": "spins opposed in half of the V1–V1 pairs at 3.43 Å, half at 6.19 Å and all at 14.47 Å (0.2 to 0.8 μB on V)", "energy_meV_per_magnetic_atom": -0.1}, {"order": "parallel spins", "energy_meV_per_magnetic_atom": 0}, {"order": "spins opposed in all of the V1–V1 pairs at 3.43 Å, none at 6.19 Å and none at 14.47 Å", "energy_meV_per_magnetic_atom": 12.1}]}, "ground_state": {"method": "r²SCAN+rVV10", "program": "dft", "energy_above_hull_meV_per_atom": 79}, "notes_on_the_results": {"notes": ["By their coarse meshes of k-points, the list's energies can be several meV off.", "Spins are opposed in half of the V1–V1 pairs at 3.42 Å and in 1/4 at 3.98 Å.", "This is the lowest state found from 17 collinear starts. The list's distances and energies, per magnetic atom, are from rougher runs with fewer k-points, on the structure relaxed from parallel spins. The order that ends lowest has half at 3.43 Å, half at 6.19 Å and none at 14.47 Å opposed. With the two compared states relaxed and with the full k-points, this state lies 7.9 meV per magnetic atom below parallel spins. The order that is lowest in the list ends 6.7 meV per magnetic atom above this one. The list leaves out further states, from +1.3 up. The atoms that count as magnetic here are half of the V.", "In its magnetic order, a distortion shifts atoms by up to 0.05 Å, which is averaged out in the structure that is given. Before that averaging, half of V1 has 6 Se at 2.39 to 2.58 Å and half has 6 Se at 2.39 to 2.57 Å."]}}